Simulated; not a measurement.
{"property": "adsorption energy", "adsorbate": "O3", "adsorbate_name": "ozone", "adsorbate_formula": "O3", "surface": "bare hexagonal La₂O₃(0001)", "series": ["Adsorption of oxidants on bare hexagonal La₂O₃(0001), changing the oxidant", "Adsorption of O3 on bare oxides, changing the oxide", "Adsorption of O3 on hexagonal La₂O₃(0001), changing how the surface is ended"], "definition": "The energy of the slab with one adsorbate, less those of the relaxed clean slab and the free adsorbate, so that a negative one means binding. It has no zero-point, thermal or spin–orbit term.", "method": "Plane-wave PAW DFT, with a dipole correction and Gaussian smearing of 0.01 eV, extrapolated to none. r²SCAN+rVV10 relaxed the slabs at a cutoff of 570 eV with the Γ point. rev-vdW-DF2, RPBE-D3, HSE06-D3 and ωB97M-V are self-consistent single points on those structures, at 510 eV (570 for ωB97M-V). D3 is the dftd3 library's, with zero damping for RPBE and Becke–Johnson damping for HSE06. The free adsorbate is in a box, at Γ. The DFT code's cutoffs are the middle of a smooth edge, and its single points have its search for lower electronic states. Its runs with the adsorbate are spin-polarised, with a free moment.", "slab": "The slab was cut from the bulk crystal, with 2 layers of five planes, of which the lowest is held. Its back is bare and relaxed. Its cell has 54 O and 36 La, and one adsorbate on one side, which is 0.83 per nm².", "search": "The learned potential PET-MAD with D3 proposed poses from 80 starts and 24 further moves. DFT took a few steps in 5 trials, and went on to relax 3. The search was for the whole molecule, and didn't look for its reactions, whose products may lie much lower. Starts were put in contact, so a barrier may lie between the gas and a structure here.", "known_errors": "Against 25 measured energies of small molecules on bare MgO, TiO₂ and ZnO, r²SCAN+rVV10 passed our check. It missed them by 0.12 eV on average (20% of their mean), always binding too strongly, and changes between like cases by 0.08 eV (23%). The other methods' errors in the energies were 9% in rev-vdW-DF2, 17% in RPBE-D3, 24% in HSE06-D3 and 19% in ωB97M-V. In 76 adsorptions of molecules on silicon and, less often, its oxide and nitride, mostly weak ones, the mean differences from our values corrected to CCSD(T) were 8% (0.05 eV) for r²SCAN+rVV10, 10% for rev-vdW-DF2, 12% for ωB97M-V, 15% for RPBE-D3 and 17% for HSE06-D3. In 70 random cases, two searches that were at least as thorough as this one differed by over 0.05 eV in five (by up to 1.2 eV, or about 50%), and in a sixth only one of them found a minimum with the molecule whole. So a lower structure is missed in a few per cent or more. In 25 cases, 1.3 to 2 times the area moved the energy by 0.02 eV on average (1%), and 0.19 at most. In 27 cases on nine crystalline faces, a slab half as thick again moved it by 0.01 eV on average (1%) and 0.08 at most, but on rutile TiO₂(110) the thickness moved it by up to 0.3 eV (12%).", "adsorption_energy_eV": {"r²SCAN+rVV10": -1.28, "rev-vdW-DF2": -0.92, "RPBE-D3": -0.53, "HSE06-D3": -1.05, "ωB97M-V": -0.95}, "agreement": "The 5 functionals agree on the sign. They span 0.75 eV, or 59% of r²SCAN+rVV10's value.", "log10_of_the_desorption_rate_per_s": {"about": "Only an estimate, which takes the binding energy for the barrier. Its prefactor of 1e16 per second is assumed, and could be off by two or three powers of ten. Each 0.1 eV of error in the energy is about another, and r²SCAN+rVV10 mostly binds too strongly, so the true rate is probably higher, and may lie outside the range. A reaction may come first.", "150 °C": {"r²SCAN+rVV10": 1, "range_over_the_functionals": [1, 10]}, "300 °C": {"r²SCAN+rVV10": 5, "range_over_the_functionals": [5, 11]}}, "in_r²SCAN+rVV10": {"geometry": {"about": "A bond here is a distance within 0.4 Å of the sum of two covalent radii, or 0.3 Å with H.", "binding": "2 of its O are each bonded to 2 La of the surface. Within the slab 1 La–O bond formed.", "bonds_to_the_surface": {"adsorbate O (which had bonds to 1 O) to surface La (which had bonds to 6 O)": {"ang": [2.71, 2.71, 2.74, 2.74], "bond_index_ICOBI": [0.22, 0.22, 0.22, 0.22]}}, "height_of_its_lowest_O_over_the_outermost_O_ang": 1.33, "its_most_changed_bonds_free_and_adsorbed_ang": {"O–O": [[1.257, 1.347], [1.257, 1.347]]}, "largest_move_in_the_slab_but_for_H_ang": {"O": 1.17}, "shortest_distance_to_its_periodic_images_ang": 9.55}, "parts_of_the_energy_eV": {"straining_the_slab": 1.93, "straining_the_adsorbate": 0.4, "joining_the_two_in_those_shapes": -3.61}, "rVV10's_term_within_the_whole_eV": -0.21, "bader_charges_e": {"net_on_the_adsorbate's_atoms": -0.84, "at_its_closest_bonds_before_and_after": {"adsorbate O (which had bonds to 1 O)": [-0.12, -0.45], "surface La (which had bonds to 6 O)": [2.09, 2.1]}}, "dipole_of_the_free_adsorbate_debye": 0.65, "shift_of_the_vacuum_level_on_adsorption_eV": 0.31, "moments_muB": {"free_adsorbate": 0.0, "clean_slab": 0.0, "slab_with_the_adsorbate": 0.0, "of_which_on_the_adsorbate_by_hirshfeld": -0.9, "largest_on_an_atom_of_the_slab": {"O": 0.49}}, "vibrations": {"about": "Harmonic and unscaled. The slab is fixed. Modes against the surface are rough, and those under 100 cm⁻¹ aren't listed.", "free_per_cm": [1244, 1152, 749], "adsorbed_per_cm": [1052, 853, 634, 256, 216, 168, 144, 115], "change_of_zero_point_energy_on_adsorption_eV": 0.02}, "other_relaxed_structures": [{"binding": "1 of its O is bonded to 2 La of the surface; 1 of its O is bonded to 1 La of the surface; 1 of its O is bonded to 1 O of the surface. Within the slab 1 La–O bond formed.", "closest_bonds": ["adsorbate O (which had bonds to 1 O) to surface La (which had bonds to 6 O), 2.53 Å", "adsorbate O (which had bonds to 1 O) to surface La (which had bonds to 6 O), 2.58 Å"], "energy_from_the_same_zero_eV": -1.05}], "structure": {"about": "In Å, from the slab's nearest atom, with z along the outward normal.", "cell_ang": [[11.786, 0.0, 0.0], [-5.893, 10.207, 0.0], [0.0, 0.0, 27.0]], "adsorbate": ["O 1.01 -1.76 1.79", "O -0.04 -2.45 2.28", "O -0.11 -3.70 1.79"], "nearest_atoms_of_the_slab": ["La 0.00 0.00 0.00", "La -2.14 -3.71 0.00", "La 1.94 -3.59 -0.03", "O -0.38 -2.25 -0.55", "O 1.99 1.01 0.59", "O -2.02 -5.94 0.59", "O 1.97 -5.82 0.58", "O 3.88 -2.51 0.58", "O 0.01 -4.97 -1.56", "O 2.16 -1.23 -1.56", "La -0.01 -6.97 0.00", "La 3.89 -0.21 0.00"]}}, "orbital_levels_from_the_vacuum_eV": {"about": "A thin slab's edges differ from a thick crystal's, and may be those of either face. An empty level within 1.2 eV of the vacuum is left out.", "r²SCAN+rVV10": {"clean_slab_over_the_whole_zone": {"highest_filled": -5.74, "lowest_empty": -1.34}, "free_adsorbate": {"highest_filled": -8.2, "lowest_empty": -6.0}, "clean_slab_on_the_mesh": {"highest_filled": -5.81, "lowest_empty": -1.34}, "with_the_adsorbate_on_the_mesh": {"highest_filled": -6.07, "lowest_empty": -4.8, "shares_of_those_on_the_adsorbate": [0.0, 0.04]}}, "HSE06": {"clean_slab_over_the_whole_zone": {"highest_filled": -6.36}, "free_adsorbate": {"highest_filled": -9.38, "lowest_empty": -5.45}, "clean_slab_on_the_mesh": {"highest_filled": -6.44}, "with_the_adsorbate_on_the_mesh": {"highest_filled": -6.73, "lowest_empty": -4.28, "shares_of_those_on_the_adsorbate": [0.0, 0.02]}}}, "runs_below": "They are those on the slab with its adsorbate, and any that ran out of memory. The references' had like inputs, and are left out with their warnings. The first steps were stopped after six on purpose, which the DFT code can call a failure.", "run_times": ["search for poses with the learned potential PET-MAD-S 1.6.0 and D3 (93 atoms): 454 s on 16 vCPUs (Intel Xeon).", "r²SCAN+rVV10 first steps from several poses in the DFT code, 2 runs (93 atoms): 70 to 241 s each on 8 vCPUs (AMD EPYC).", "r²SCAN+rVV10 relaxation, 4 runs (93 atoms): 61 to 262 s each on 8 vCPUs (AMD EPYC).", "r²SCAN+rVV10 forces at displaced structures, for vibrations, in the DFT code, 2 runs (93 atoms): 499 to 664 s each on 8 vCPUs (AMD EPYC).", "r²SCAN+rVV10 single point, 5 runs (93 atoms): 145 to 439 s each on 8 vCPUs (AMD EPYC).", "rev-vdW-DF2 and RPBE single points (93 atoms): 442 s on 8 vCPUs (AMD EPYC).", "HSE06 single point (93 atoms): 30 s on one H200.", "ωB97M-V single point (93 atoms): 90 s on one H200."]}